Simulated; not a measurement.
{"property": "adsorption energy", "adsorbate": "WCl5", "adsorbate_name": "tungsten pentachloride", "adsorbate_formula": "Cl5W", "surface": "bare β-Ga₂O₃(010)", "series": ["Adsorption of compounds of W on bare β-Ga₂O₃(010), changing the ligands", "Adsorption of the compounds MCl5 on bare β-Ga₂O₃(010), changing the central atom M", "Adsorption of WCl5 on bare oxides, changing the oxide", "Adsorption of WCl5 on β-Ga₂O₃(010), changing how the surface is ended"], "definition": "The energy of the slab with one adsorbate, less those of the relaxed clean slab and the free adsorbate, so that a negative one means binding. It has no zero-point, thermal or spin–orbit term.", "method": "Plane-wave PAW DFT, with a dipole correction and Gaussian smearing of 0.01 eV, extrapolated to none. r²SCAN+rVV10 relaxed the slabs at a cutoff of 570 eV with the Γ point. rev-vdW-DF2, RPBE-D3, HSE06-D3 and ωB97M-V are self-consistent single points on those structures, at 510 eV (570 for ωB97M-V). D3 is the dftd3 library's, with zero damping for RPBE and Becke–Johnson damping for HSE06. The free adsorbate is in a box, at Γ. The DFT code's cutoffs are the middle of a smooth edge, and its single points have its search for lower electronic states. Its runs with the adsorbate are spin-polarised, with the total moment held.", "slab": "The slab was cut from the bulk crystal, with 6 planes, of which the lowest 2 are held. Its back is bare and relaxed. Its cell has 48 Ga and 72 O, and one adsorbate on one side, which is 0.73 per nm².", "search": "The learned potential PET-MAD with D3 and another learned potential proposed poses from 208 starts and 48 further moves. DFT took a few steps in 13 trials, and went on to relax 4. The search was for the whole molecule, and didn't look for its reactions, whose products may lie much lower. Starts were put in contact, so a barrier may lie between the gas and a structure here.", "known_errors": "Against 25 measured energies of small molecules on bare MgO, TiO₂ and ZnO, r²SCAN+rVV10 passed our check. It missed them by 0.12 eV on average (20% of their mean), always binding too strongly, and changes between like cases by 0.08 eV (23%). The other methods' errors in the energies were 9% in rev-vdW-DF2, 17% in RPBE-D3, 24% in HSE06-D3 and 19% in ωB97M-V. None of those adsorbates had Cl or W, so this case counts as unchecked. In 76 adsorptions of molecules on silicon and, less often, its oxide and nitride, mostly weak ones, the mean differences from our values corrected to CCSD(T) were 8% (0.05 eV) for r²SCAN+rVV10, 10% for rev-vdW-DF2, 12% for ωB97M-V, 15% for RPBE-D3 and 17% for HSE06-D3. In 70 random cases, two searches that were at least as thorough as this one differed by over 0.05 eV in five (by up to 1.2 eV, or about 50%), and in a sixth only one of them found a minimum with the molecule whole. So a lower structure is missed in a few per cent or more. In 25 cases, 1.3 to 2 times the area moved the energy by 0.02 eV on average (1%), and 0.19 at most. In 27 cases on nine crystalline faces, a slab half as thick again moved it by 0.01 eV on average (1%) and 0.08 at most, but on rutile TiO₂(110) the thickness moved it by up to 0.3 eV (12%).", "notes": ["The energies here count from a higher, metastable form."], "adsorption_energy_eV": {"r²SCAN+rVV10": -3.93, "rev-vdW-DF2": -3.34, "RPBE-D3": -3.17, "HSE06-D3": -4.02, "ωB97M-V": -4.06}, "agreement": "The 5 functionals agree on the sign. They span 0.89 eV, or 23% of r²SCAN+rVV10's value.", "lower_product_from_another_start": {"about": "So in r²SCAN+rVV10 the whole adsorbate is at best metastable. The barrier to this wasn't calculated and may be high, and other products may lie lower.", "binding": "It is split into Cl4W (bonded to the surface's Ga and O) and Cl (bonded to the surface's Ga). Within the adsorbate 1 W–Cl bond opened. Within the slab 2 Ga–O bonds opened and 1 Ga–O bond formed.", "energy_from_the_same_zero_eV": {"r²SCAN+rVV10": -5.15, "rev-vdW-DF2": -4.42, "RPBE-D3": -4.06, "HSE06-D3": -5.35, "ωB97M-V": -5.26}}, "in_r²SCAN+rVV10": {"geometry": {"about": "A bond here is a distance within 0.4 Å of the sum of two covalent radii, or 0.3 Å with H.", "binding": "Its W is bonded to 1 O of the surface; 2 of its Cl are each bonded to 1 Ga of the surface. Within the slab 1 Ga–O bond opened.", "bonds_to_the_surface": {"adsorbate W (which had bonds to 5 Cl) to surface O (which had bonds to 2 Ga)": {"ang": [1.82], "bond_index_ICOBI": [1.19]}, "adsorbate Cl (which had bonds to 1 W) to surface Ga (which had bonds to 3 O)": {"ang": [2.21, 2.34], "bond_index_ICOBI": [0.72, 0.57]}}, "height_of_its_lowest_Cl_over_the_outermost_O_ang": 1.83, "its_most_changed_bonds_free_and_adsorbed_ang": {"W–Cl": [[2.234, 2.575], [2.309, 2.631], [2.237, 2.304], [2.225, 2.273]]}, "largest_move_in_the_slab_but_for_H_ang": {"Ga": 0.59}, "shortest_distance_to_its_periodic_images_ang": 8.09}, "parts_of_the_energy_eV": {"straining_the_slab": 2.31, "straining_the_adsorbate": 2.19, "joining_the_two_in_those_shapes": -8.43}, "rVV10's_term_within_the_whole_eV": -0.63, "bader_charges_e": {"net_on_the_adsorbate's_atoms": -0.14, "at_its_closest_bonds_before_and_after": {"adsorbate W (which had bonds to 5 Cl)": [2.25, 2.4], "surface O (which had bonds to 2 Ga)": [-1.24, -1.12], "adsorbate Cl (which had bonds to 1 W)": [-0.49, -0.54], "surface Ga (which had bonds to 3 O)": [1.85, 1.89]}}, "dipole_of_the_free_adsorbate_debye": 0.58, "shift_of_the_vacuum_level_on_adsorption_eV": -0.06, "moments_muB": {"free_adsorbate": 1.0, "clean_slab": 0.0, "slab_with_the_adsorbate": 1.0, "of_which_on_the_adsorbate_by_hirshfeld": 1.0}, "vibrations": {"about": "Harmonic and unscaled. The slab is fixed but for atoms bonded to the adsorbate (unless 6.5 or more times as heavy as their partner), so some modes are partly the slab's. The zero-point change is with all of it fixed. The adsorbed list has only modes with over 12% of their kinetic energy on the adsorbate, so it may lack the W–O stretching against the surface, in which mostly the slab's lighter atom moves. Modes against the surface are rough, and those under 100 cm⁻¹ aren't listed.", "free_per_cm": [420, 410, 390, 362, 335, 188, 169, 166, 143, 108], "adsorbed_per_cm": [453, 390, 376, 360, 348, 337, 312, 268, 249, 222, 193, 183, 174, 148, 145, 138, 134, 123, 104], "change_of_zero_point_energy_on_adsorption_eV": 0.04}, "other_relaxed_structures": [{"binding": "Its W is bonded to 2 O of the surface; 2 of its Cl are each bonded to 1 Ga of the surface; 1 of its Cl is bonded to 2 Ga of the surface.", "closest_bonds": ["adsorbate W (which had bonds to 5 Cl) to surface O (which had bonds to 2 Ga), 1.92 Å", "adsorbate W (which had bonds to 5 Cl) to surface O (which had bonds to 3 Ga), 2.15 Å"], "energy_from_the_same_zero_eV": -3.87}], "structure": {"about": "In Å, from the slab's nearest atom, with z along the outward normal.", "cell_ang": [[11.595, 0.0, 0.0], [-2.913, 11.854, 0.0], [0.0, 0.0, 29.0]], "adsorbate": ["W 0.25 0.20 1.79", "Cl 1.86 1.81 2.00", "Cl 0.23 -0.37 3.99", "Cl -1.60 -1.66 1.74", "Cl -1.37 1.82 1.97", "Cl 1.91 -1.76 1.58"], "nearest_atoms_of_the_slab": ["O 0.00 0.00 0.00", "Ga -1.73 -0.87 -0.32", "Ga 1.45 -3.08 -0.29", "Ga 2.87 2.26 -0.62", "O 2.77 0.36 -0.41", "Ga -2.87 2.20 -0.61", "O 2.94 -4.14 -0.33", "O -3.04 0.35 -0.37", "O 2.86 3.99 -0.24", "O -0.10 -3.88 -0.25", "O 1.48 -1.89 -1.75", "O -2.82 -4.20 -0.24", "O -2.96 3.93 -0.24", "Ga 4.32 -0.53 -0.55", "O -0.01 4.16 -0.23", "O -1.49 -1.88 -1.79", "Ga 1.45 0.00 -1.87", "O 1.42 1.96 -1.83"]}}, "orbital_levels_from_the_vacuum_eV": {"about": "A thin slab's edges differ from a thick crystal's, and may be those of either face. An empty level within 1.2 eV of the vacuum is left out.", "r²SCAN+rVV10": {"clean_slab_over_the_whole_zone": {"highest_filled": -6.41, "lowest_empty": -4.49}, "free_adsorbate": {"highest_filled": -5.87, "lowest_empty": -5.34}, "with_the_adsorbate_on_the_mesh": {"highest_filled": -6.29, "lowest_empty": -5.39, "shares_of_those_on_the_adsorbate": [0.0, 0.81]}}, "HSE06": {"clean_slab_over_the_whole_zone": {"highest_filled": -7.19, "lowest_empty": -4.08}, "free_adsorbate": {"highest_filled": -6.64, "lowest_empty": -5.09}, "with_the_adsorbate_on_the_mesh": {"highest_filled": -7.09, "lowest_empty": -5.07, "shares_of_those_on_the_adsorbate": [0.0, 0.82]}}}, "runs_below": "They are those on the slab with its adsorbate, and any that ran out of memory. The references' had like inputs, and are left out with their warnings. The first steps were stopped after six on purpose, which the DFT code can call a failure.", "run_times": ["relaxations with a learned potential, and not DFT (126 atoms): 30 s on one shared H100.", "search for poses with the learned potential PET-MAD-S 1.6.0 and D3 (126 atoms): 862 s on 16 vCPUs (Intel Xeon).", "r²SCAN+rVV10 first steps from several poses in the DFT code, 4 runs (126 atoms): 550 to 1,025 s each on 8 vCPUs (AMD EPYC, Intel Xeon).", "r²SCAN+rVV10 relaxation, 3 runs (126 atoms): 96 to 515 s each on 8 vCPUs (AMD EPYC, Intel Xeon).", "r²SCAN+rVV10 forces at displaced structures, for vibrations, in the DFT code (126 atoms): 3,422 s on 8 vCPUs (AMD EPYC).", "r²SCAN+rVV10 single point, 3 runs (126 atoms): 259 to 986 s each on 8 vCPUs (Intel Xeon).", "rev-vdW-DF2 and RPBE single points, 2 runs (126 atoms): 155 to 204 s each on 8 vCPUs (AMD EPYC).", "HSE06 single point, 2 runs (126 atoms): 588 to 1,077 s each on 16 vCPUs (AMD EPYC, Intel Xeon).", "ωB97M-V single point, 2 runs (126 atoms): 3,009 to 6,429 s each on 16 vCPUs (AMD EPYC, Intel Xeon)."]}